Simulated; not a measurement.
{"formula": "Mg2AgGa9", "space_group": "P4/mmm", "property": "plasma frequency and Fermi velocity", "method": {"name": "r²SCAN", "program": "The DFT code and BoltzTraP2 26.3.1", "known_error": "In our tests on 28 metals, its plasma frequencies missed the measured ones by 13% in the median and were mostly too high, most of all in the magnets Fe and FeSn, at 1.7 and 2.6 times the measured."}, "notes": ["BoltzTraP2 interpolated the bands from 1598 irreducible k-points. The sums over the Fermi surface are at 300 K, without spin–orbit coupling. The plasma frequency is Drude's, unscreened. All electrons are taken to have one mean free path λ, which isn't calculated. Correlations that make electrons heavier are left out."], "structure": {"cell": {"a": 4.118, "c": 12.554}, "sites": [["Mg", "2g", 0, 0, 0.3329], ["Ag", "1a", 0, 0, 0], ["Ga", "1c", 0.5, 0.5, 0], ["Ga", "2e", 0, 0.5, 0.5], ["Ga", "2h", 0.5, 0.5, 0.3343], ["Ga", "4i", 0, 0.5, 0.1634]], "relaxed_in": "r²SCAN", "starting_structure": "a calculated one from the Alexandria database"}, "values": {"plasma_frequency_eV": 8.29, "rms_fermi_velocity_1e5_m_per_s": 12.4, "resistivity_times_mean_free_path_1e-16_ohm_m2": 9.27, "lowest_plasma_frequency_eV": 7.49, "highest_plasma_frequency_eV": 8.66, "resistivity_times_mean_free_path_along_best_axis_1e-16_ohm_m2": 8.53, "resistivity_times_mean_free_path_along_worst_axis_1e-16_ohm_m2": 11.2}, "ground_state": {"method": "r²SCAN", "program": "dft", "energy_above_hull_meV_per_atom": 99, "magnetic_order": "none"}, "notes_on_the_results": {"notes": ["The plasma frequency is 8.66 eV in the ab plane and 7.49 along c, with a root mean square of 8.29. On their own k-mesh, these sums have 0.30 states per eV and atom at the Fermi level.", "The resistivity times λ is 8.53 × 10⁻¹⁶ Ω m² in the ab plane and 11.2 along c, with a harmonic mean of 9.27."]}, "run_times": {"this_property": ["r²SCAN single point with band energies (12 atoms, 196 k-points, bands at 50 k-points): 18 s on 4 vCPUs (AMD EPYC).", "r²SCAN single point with band energies, 8 runs (12 atoms, 196 k-points): from 8 s (bands at 105 k-points) to 46 s (bands at 1,598 k-points) on 16 vCPUs (AMD EPYC), summing to 2.5 min.", "BoltzTraP2, band interpolation and Boltzmann transport, 5 runs (12 atoms, 11 bands): from 15 s (243 irreducible k-points) to 50 s (1,598 irreducible k-points) on 4 vCPUs (AMD EPYC), summing to 2.7 min.", "Together these used 52 vCPU-minutes."]}}